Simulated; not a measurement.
{"formula": "TiMnIrGe", "space_group": "F-43m", "property": "band gap under pressure", "method": {"name": "r²SCAN, from cells of slightly less and more volume with the shape and atoms relaxed, at 0 K", "program": "dft", "known_error": "In our tests of r²SCAN on nine mostly stiff crystals without moments, the gap's dE/d ln V was on average 1.0 eV from the measured one and its dE/dP 7 meV per GPa, though a soft crystal's error per GPa can be many times that."}, "notes": ["The slopes leave out spin–orbit coupling, which can change them.", "The remaining notes are on the crystal's structure and ground state.", "In an intermetallic compound, boride, carbide or silicide of a transition metal, the gap in r²SCAN can be too wide as well as too narrow."], "caution": "Some of these results are doubtful; see the notes after them.", "structure": {"cell": {"a": 5.969}, "sites": [["Ti", "4a", 0, 0, 0], ["Mn", "4c", 0.25, 0.25, 0.25], ["Ir", "4d", 0.75, 0.75, 0.75], ["Ge", "4b", 0.5, 0.5, 0.5]], "relaxed_in": "r²SCAN", "starting_structure": "a calculated one from the Open Quantum Materials Database"}, "values": {"gap_slope_with_pressure_meV_per_GPa": -5.4, "gap_slope_with_log_volume_eV": 1.3, "least_direct_gap_slope_with_log_volume_eV": -0.97, "hydrostatic_bulk_modulus_GPa": 239}, "ground_state": {"method": "r²SCAN", "program": "dft", "energy_above_hull_meV_per_atom": 134, "band_gap_eV": 0.47, "band_gap_with_spin_orbit_eV": 0.48, "magnetic_order": "none"}, "notes_on_the_results": {"notes": ["With 2% less and more volume (steps of 0.02 in ln V), and the shape and atoms relaxed, the pressure changes by +5.01 and −4.57 GPa, which is a bulk modulus of 239 GPa.", "The r²SCAN gap changes by −27 meV when squeezed and by +25 meV when stretched, so dE/d ln V is 1.30 eV and dE/dP is −5.4 meV per GPa.", "The least direct gap changes by +20 meV when squeezed and by −19 meV when stretched, so its dE/d ln V is −0.97 eV and its dE/dP is 4.1 meV per GPa.", "A slope of under 1 eV in the volume is within the method's error, so even its sign is unsure."]}, "run_times": {"this_property": ["r²SCAN relaxation in a fixed cell, 3 runs (4 atoms, 9×9×9 k-mesh, 1 step): 6 to 8 s each on 4 vCPUs (AMD EPYC), summing to 21 s.", "r²SCAN single point with band energies, 3 runs (4 atoms, 432 k-points, bands at 33 k-points): 6 s each on 4 vCPUs (AMD EPYC), summing to 18 s.", "Together these used 2.6 vCPU-minutes."]}}